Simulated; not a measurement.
{"formula": "Na4Ga3Ge3O12Cl", "space_group": "P-43n", "property": "spin–orbit splittings at the band edges", "method": {"name": "r²SCAN with spin–orbit coupling", "program": "dft", "known_error": "In our tests on 11 semiconductors with no atom heavier than tellurium, r²SCAN's split-off energies were typically 5% under the measured ones (in Carrier and Wei, arXiv:cond-mat/0403409), while its gaps are usually too narrow, and its spin splittings have had only one test against measurement (Sakano et al., arXiv:1205.3005)."}, "notes": ["The bands, and so the gap, were made self-consistent with spin–orbit coupling, with no atom moved.", "The remaining notes are on the crystal's structure and ground state.", "The gap in r²SCAN is typically 20 to 30% too narrow, by our tests."], "values": {"r²SCAN_gap_without_the_coupling_eV": 4.28, "r²SCAN_gap_with_the_coupling_eV": 4.27, "valence_top_at": "Γ", "conduction_bottom_at": "Γ", "valence_spin_splitting_meV": 0, "conduction_spin_splitting_meV": 0, "conduction_spin_splitting_coefficient_α_eV_Å": "under 0.05"}, "structure": {"cell": {"a": 9.115}, "sites": [["Na", "8e", 0.1694, 0.1694, 0.1694], ["Ga", "6c", 0.25, 0.5, 0], ["Ge", "6d", 0.25, 0, 0.5], ["O", "24i", 0.0826, 0.3618, 0.6454], ["Cl", "2a", 0, 0, 0]], "relaxed_in": "r²SCAN", "starting_structure": "a calculated one from the Materials Cloud three-dimensional crystals database, as copied in the data set Massive Atomic Diversity"}, "ground_state": {"method": "r²SCAN", "program": "dft", "energy_above_hull_meV_per_atom": 0, "magnetic_order": "none"}, "notes_on_the_results": {"notes": ["Without the coupling, the valence edge at Γ is a threefold level. With it, the second pair of levels there lies under 1 meV lower than the first, and the third 3.3 meV lower. The closest fit to one threefold level has a split-off energy of 3.3 meV. That doesn't count as a value, since without the coupling another level lies only 60 meV beyond it, and may be among those pairs.", "Without the coupling, the conduction edge isn't a threefold level that lies clear of the other bands, so it gets no split-off energy.", "Spins at the valence edge: the band's two branches lie within 1 meV of each other. At Γ the level is fourfold, or nearly, so no one linear coefficient describes it.", "Spins at the conduction edge: the band's two branches lie within 1 meV of each other. Near Γ they have no splitting that is linear in k, or one with a coefficient under 0.05 eV Å."]}, "run_times": {"this_property": ["r²SCAN+SOC single point with band energies (46 atoms, 3×3×3 k-mesh, with a search for the band edges over many further k-points): 3.3 min on 16 vCPUs (AMD EPYC)."]}}